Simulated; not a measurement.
{"formula": "GdPuMn2As2O2", "space_group": "P4mm", "property": "relaxed structure and formation energy", "method": {"name": "r²SCAN", "program": "dft", "known_error": "On compounds of Pa to Cm in our tests, with or without rVV10, it missed over 50 measured formation enthalpies by 0.07 to 0.08 eV per atom and 147 volumes by 2.2% on average."}, "notes": ["The values with spin–orbit coupling rest on a further run, with no atom moved and the spins started along c. All the others leave it out. With Pa to Cm we haven't tested the coupling's effect on the formation energy against measurement, and it can differ much between functionals and between programs.", "The hull is built from a list of measured and predicted phases of these elements, in the same method. Most of those were relaxed by a learned potential and then loosely by DFT, which in a few left the potential's cell as it was.", "In our tests the cohesive energies of 22 transition metals missed by 0.4 eV per atom on average, and a compound carries its elements' errors in proportion.", "In our tests the cohesive energies of Th to Cm missed by up to 1 eV per atom.", "The density takes Pu's mass number as 244.", "A label such as As1 counts that element's sites, in the structure's order.", "Our list of phases has no other structure of this formula, so none was compared.", "A partly filled 5f shell has several states in r²SCAN, and a calculation can end in one that is up to 0.1 eV per atom above the lowest, with another gap and another ranking of the magnetic orders. In our tests, r²SCAN's volumes for metals with moments on plutonium ran from 6% too small to 10% too large.", "The moments on plutonium are the spins alone, without the orbital moment, which opposes the spin and is usually as large or larger. The real moments on plutonium, and their order, may be quite different, and in many such metals they vanish. With five 5f electrons plutonium's real moment is about 1 μB at most, and with six it is zero, so a larger spin here doesn't mean a larger real moment.", "Plutonium has no stable isotope, so this crystal is radioactive.", "Its two gaps alone don't show whether spin–orbit coupling has inverted the bands.", "r²SCAN can give a metal moments that are too large, or that the real one lacks, and can choose the wrong order."], "caution": "Some of these results are doubtful; see the notes after them.", "structure": {"cell": {"a": 4.002, "c": 8.85}, "sites": [["Gd", "1a", 0, 0, 0], ["Pu", "1b", 0.5, 0.5, 0.2609], ["Mn", "2c", 0.5, 0, 0.6258], ["As", "1a", 0, 0, 0.451], ["As", "1b", 0.5, 0.5, 0.7992], ["O", "2c", 0.5, 0, 0.1228]], "relaxed_in": "r²SCAN", "before_relaxation": {"source": "a calculated one from the Open Quantum Materials Database", "space_group": "P4mm", "cell": {"a": 4.099, "c": 8.985}, "sites": [["Gd", "1a", 0, 0, 0], ["Pu", "1b", 0.5, 0.5, 0.2477], ["Mn", "2c", 0.5, 0, 0.6246], ["As", "1a", 0, 0, 0.4393], ["As", "1b", 0.5, 0.5, 0.8102], ["O", "2c", 0.5, 0, 0.1182]]}}, "values": {"formation_energy_eV_per_atom": -2.023, "energy_above_hull_meV_per_atom": 0, "cohesive_energy_eV_per_atom": 5.17, "band_gap_eV": 0.0, "states_at_fermi_level_per_eV_per_atom": 0.16, "unenhanced_sommerfeld_coefficient_mJ_per_K2_per_mol_of_atoms": 0.38, "density_g_per_cm3": 8.12, "volume_Å3_per_atom": 17.72, "magnetic_order": "ferrimagnetic", "kind_of_order_is_decided_in_this_method": false, "net_moment_μB_per_formula_unit": 2.0, "formation_energy_with_spin_orbit_eV_per_atom": -2.031, "band_gap_with_spin_orbit_eV": 0.23, "dimensions_of_bonding": 3, "is_polar": true, "nearest_neighbours_Å": {"Gd–O": 2.28, "Pu–O": 2.34, "Mn–As": 2.52}, "neighbours": {"Gd": "4 O at 2.28 Å and 4 As at 3.34 Å [1 more As at 3.99 Å]", "Pu": "4 O at 2.34 Å and 4 As at 3.29 Å [PuO₄As₄ square antiprism]", "Mn": "4 As (2 at 2.52 and 2 at 2.53 Å) and 4 Mn at 2.83 Å [MnAs₄ tetrahedron, angles 105 to 112°]", "As1": "4 Mn at 2.53 Å and 4 Pu at 3.29 Å", "As2": "4 Mn at 2.52 Å and 4 Gd at 3.34 Å", "O": "2 Gd at 2.28 Å and 2 Pu at 2.34 Å"}, "shortest_distances_of_other_pairs_Å": {"Gd–Pu": 3.65, "Pu–Mn": 3.8, "Gd–Mn": 3.87}, "lowest_mixture_of_other_formulas": [{"formula": "GdMnAsO", "space_group": "P4/nmm", "share_of_atoms": 0.5, "formation_energy_eV_per_atom": -2.117, "structure_is_from": "OQMD"}, {"formula": "Pu7O12", "space_group": "R-3", "share_of_atoms": 0.198, "formation_energy_eV_per_atom": -3.528, "structure_is_by_analogy": true}, {"formula": "Mn3As2", "space_group": "Ibam", "share_of_atoms": 0.104, "formation_energy_eV_per_atom": -0.43, "structure_is_from": "our own calculations"}, {"formula": "PuAs", "space_group": "Fm-3m", "share_of_atoms": 0.104, "formation_energy_eV_per_atom": -1.414, "structure_is_from": "the Materials Project"}, {"formula": "Mn2As", "space_group": "P4/nmm", "share_of_atoms": 0.094, "formation_energy_eV_per_atom": -0.364, "structure_is_from": "the Materials Project"}], "energy_above_that_mixture_meV_per_atom": -40}, "notes_on_the_results": {"notes": ["DFT reaches this structure both by itself and after a learned potential has taken the relaxation's first steps. No distortion of lower symmetry was looked for, except any that an order of spins or orbitals brings, so the crystal may be unstable against one.", "The states at the Fermi level are averaged over about 0.1 eV. Its bands overlap so little that this average may be what gives it most of them, so they and the Sommerfeld coefficient are only rough.", "Through its 4 As and 4 O, Gd shares faces with 4 Gd, edges with 4 Pu and 4 Mn, and corners with 4 Gd and 8 Mn. Through its 4 As and 4 O, Pu shares faces with 4 Pu, edges with 4 Gd and 4 Mn, and corners with 4 Pu and 8 Mn. Through its 4 As, Mn shares edges with 2 Gd, 2 Pu and 4 Mn, and corners with 4 Gd, 4 Pu and 4 Mn (Mn–As–Mn 105°).", "The formation energy is relative to ferromagnetic hcp Gd, distorted δ-Pu (not its usual form, antiferromagnetic in r²SCAN, unlike the real metal), antiferromagnetic δ-Mn (lower in r²SCAN than its usual form), black As (not its usual form) and O₂ molecules.", "Any gap is under 0.05 eV, as the valence and conduction bands touch or nearly do. DFT can miss strong correlation in the 5f bands of plutonium, so the real states at the Fermi level may be quite different.", "Its bands, in r²SCAN, touch or overlap only slightly, and that functional can close a real gap.", "Its orders lie further apart than couplings of spins could put them, mostly by their fillings of the 5f orbitals, so the order is in doubt."]}, "run_times": {"relaxation_and_ground_state": ["The learned potential PET-OMat, first guess at the structure, which DFT may not use (8 atoms): 9 s on 4 vCPUs (AMD EPYC).", "r²SCAN single point, 16 runs (8 atoms, spin-polarised): from 63 s (64 k-points) to 5.7 min (294 k-points, light settings) on 4 vCPUs (Intel Xeon), summing to 42 min.", "r²SCAN single point, 10 runs (spin-polarised): from 40 s (16 atoms, 196 k-points, light settings) to 3.1 min (8 atoms, 648 k-points) on 16 vCPUs (Intel Xeon), summing to 18 min.", "r²SCAN relaxation, 8 runs (spin-polarised): from 63 s (8 atoms, 294 k-points, 2 steps) to 28 min (16 atoms, 160 k-points, 12 steps) on 16 vCPUs (Intel Xeon), summing to 63 min.", "r²SCAN relaxation (8 atoms, 100 k-points, spin-polarised, 8 steps): 7.7 min on 4 vCPUs (Intel Xeon).", "r²SCAN single point with band energies, 5 runs (8 atoms, 648 k-points, spin-polarised): from 1.9 min (bands at 8 k-points) to 3.7 min (bands at 412 k-points) on 16 vCPUs (Intel Xeon), summing to 13 min.", "r²SCAN single point with density of states (8 atoms, 128 k-points, 1,024-point k-mesh for the density of states, spin-polarised): 47 s on 16 vCPUs (Intel Xeon).", "r²SCAN+SOC single point with density of states (8 atoms, 128 k-points, 1,024-point k-mesh for the density of states): 6.2 min on 16 vCPUs (Intel Xeon).", "r²SCAN+SOC single point with band energies, 2 runs (8 atoms, 128 k-points): 6.1 min (bands at 18 k-points) and 8.7 min (with a search for the band edges over many further k-points) on 16 vCPUs (Intel Xeon).", "Together these used 34 vCPU-hours."]}}